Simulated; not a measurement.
{"title": "On Ni(111) with an adatom, one Ni atom takes 2 Cl and then 1 CO", "sort": "ligands on a metal's adatom", "process": "A model of a step in thermal atomic layer etching. Materials and reagents are varied systematically, so this pair needn't be a known or workable etch.", "surface": "Ni(111) with an adatom. The reacting atom is the added Ni. It starts with 3 Ni as neighbours.", "notation": "Each energy is that of its equation's right side less the left, so it's negative where energy is released. What isn't in square brackets is a gas.", "series": [{"series": "On metals with an adatom, a metal atom takes 2 Cl and then 1 CO", "what_changes": "the surface", "here": "Ni(111) with an adatom"}, {"series": "On a face-centred cubic metal's (111) face with an adatom, a metal atom takes 2 Cl and then 1 CO", "what_changes": "the metal", "here": "Ni"}, {"series": "On Ni(111) with an adatom, one Ni atom takes 2 Cl and then 1 of a neutral base", "what_changes": "the ligand", "here": "CO"}, {"series": "On Ni(111) with an adatom, one Ni atom takes 2 Cl and then one CO after another", "what_changes": "their number", "here": 1}], "method": {"slab": "The slab was cut from the crystal at r²SCAN+rVV10's lattice, with 3 atomic layers, of which the lowest is held at the bulk's places. One further atom sits where the crystal would go on. For this record DFT relaxed all but the 25 held atoms of the slab's 76 (Ni₇₆), in a periodic cell of 12.25 by 12.25 Å at 60° (1.30 nm²) that is 25 Å high.", "dft": "Plane-wave PAW DFT in our DFT code, with a cutoff of 570 eV (around which the plane waves fade out), a 3×3 mesh of k-points centred on Γ, Gaussian smearing of 0.1 eV and a dipole correction. Each gas is one molecule in a box, at the same cutoff. Structures were converged on r²SCAN+rVV10's own forces, to 0.03 eV/Å unless a doubt says otherwise, by our optimiser, in which a learned potential only chooses the next point. Each energy is then a single point with a search for lower electronic states, magnetic ones included. That search keeps the metal's magnetic order.", "search": "Each changed surface was searched with the potential PET-MAD-S 1.6, learned from r²SCAN without spin, with D3(BJ) added, in 144 relaxations from random starts, short hot dynamics and ligands placed anew. The lowest forms were then annealed and ranked again by a second learned potential, for further starts. Only forms in which every ligand is whole and bonded to the reacting atom, and no other metal atom has moved by over 1.6 Å, were counted. Each ligand also had to be no more than 0.3 Å further from the adatom than from the terrace. Molecules' shapes and spins were searched with the learned potential OrbMol-v2. DFT relaxed the lowest one or few of each, and its own lowest is given. A lower form may exist.", "crystal": "The bulk crystal is Ni in the space group Fm-3m, relaxed in r²SCAN+rVV10, with a 23×23×23 mesh of k-points."}, "known_errors": ["This sort of step hasn't been checked against measurements on surfaces.", "A search with twice the effort and another seed led DFT to a form of one of the changed surfaces over 0.1 eV lower in 11 of 46 repeated cases (by up to 1.33 eV). Those repeats were made without any deeper search. On halides, slabs with 1.5 to 2.1 times the atoms changed 12 cases' energies by 0.076 eV on average (2.1% of their mean size), and by at most 0.22. VASP, on the same structures and where it found the same total moments, changed 26 cases' energies by 0.035 eV on average (1.3% of their mean size), and by at most 0.18. A finer k-mesh changed 24 cases' energies by 0.007 eV on average (0.2% of their mean size), and by at most 0.08.", "Molecules and crystals passed our check of the changes between like cases, against measured or tabulated enthalpies, which include the vibrations that these energies lack. r²SCAN+rVV10's mean errors, with their shares of the enthalpies' mean size, were 0.17 eV (5%) for 19 sublimations of halides, 0.10 eV (9%) for 13 gaseous dimers and adducts, 0.31 eV (33%) for 9 gas reactions that each exchange two to four F for Cl (half of it from InF₃ alone) and 0.33 eV (35%) for 4 reactions that form gaseous acetylacetonates. In the first two groups its values mostly lie above the enthalpies. On r²SCAN+rVV10's structures the four shares were 4, 8, 50 and 52% in HSE06-D3(BJ); 11, 10, 39 and 46% in rev-vdW-DF2; 43, 42, 41 and 53% in RPBE; 4, 5, 35 and 24% in ωB97M-V.", "No carbonyl was checked against measurements, and these methods may all bind CO far too strongly. The hybrids bind two CO to gaseous CoCl₂, NiCl₂ and CuCl 24 to 59% more weakly than r²SCAN+rVV10 does.", "Energies are electronic ones, extrapolated to no smearing, with no zero-point, thermal or entropy terms and no spin–orbit coupling. They hold for this slab and coverage, and the slab's size wasn't varied for this case.", "These are differences between minima. No barrier was calculated, nor any decomposition of the ligands, and each gas is the one written molecule, though some would condense or form larger ones."], "values": [{"quantity": "energy to take up the last ligand", "definition": "[the surface with 2 Cl on its Ni atom] + CO → [the surface with 2 Cl and 1 CO on its Ni atom]", "eV": {"r²SCAN+rVV10": -1.87, "rev-vdW-DF2": -1.58, "RPBE": -0.83}}, {"quantity": "energy for the atom to leave with its ligands", "definition": "[the surface with 2 Cl and 1 CO on its Ni atom] → [the surface without its Ni atom] + NiCl₂(CO)", "eV": {"r²SCAN+rVV10": 4.33, "rev-vdW-DF2": 3.92, "RPBE": 2.13}, "agreement": "The 2 methods with dispersion agree on the sign, and span 0.41 eV, or 9% of r²SCAN+rVV10's value. RPBE, without dispersion, has the same sign as r²SCAN+rVV10."}, {"quantity": "energy of the whole removal from this site", "definition": "[the starting surface] + 2 HCl + CO → [the surface without its Ni atom] + NiCl₂(CO) + H₂", "eV": {"r²SCAN+rVV10": -1.1, "rev-vdW-DF2": -0.57, "RPBE": -0.72}, "agreement": "The 2 methods with dispersion agree on the sign, and span 0.53 eV, or 48% of r²SCAN+rVV10's value. RPBE, without dispersion, has the same sign as r²SCAN+rVV10."}, {"quantity": "energy of the whole removal from the bulk crystal", "definition": "[one Ni atom's share of the bulk crystal] + 2 HCl + CO → NiCl₂(CO) + H₂", "eV": {"r²SCAN+rVV10": 0.21, "rev-vdW-DF2": 0.57, "RPBE": 0.28}, "agreement": "The 2 methods with dispersion agree on the sign, and span 0.36 eV, or 171% of r²SCAN+rVV10's value. RPBE, without dispersion, has the same sign as r²SCAN+rVV10."}], "notes": ["In the search for the surface with 2 Cl and 1 CO on its Ni atom, the learned potential met a form 0.30 eV below its own lowest, in which a ligand was no longer bonded to the reacting atom, and which DFT didn't calculate. That form was passed over, so the state may be metastable.", "For NiCl₂(CO), a form whose total moment is 2 μB smaller lies only 0.15 eV higher in r²SCAN+rVV10. The other methods didn't calculate it."], "states": {"about": "All of these are r²SCAN+rVV10's, unless a key names another method. An atom's number is its place in the cell, and a bonded neighbour is any atom within about 1.3 times the sum of the covalent radii. Atoms' moments are Hirshfeld's. Where a molecule has no bound empty level, its LUMO is a state of its box. A d band's centre is taken from 10 eV below the Fermi level to 5 eV above. The dipole is the whole cell's, and is positive where its positive end is on top. Numbers differ from state to state. Positions are those of the reacting atom, its ligands and their bonded neighbours, or of the atoms around a vacancy, with the vacuum along +z.", "each": [{"state": "the starting surface", "formula": "Ni₇₆", "bonded_neighbours_Å": {"Ni76": "Ni68 2.29, Ni63 2.29, Ni64 2.29"}, "bonds_that_tie_it_to_the_surface_Å": {"Ni76": [2.29, 2.29, 2.29]}, "bader_charges_e": {"Ni76": 0.11}, "moments_muB": {"cell": 57.76, "Ni76": 0.97}, "work_function_eV": 4.6, "d_band_centres_from_the_fermi_level_eV": {"Ni76": -1.44}, "cell's_moment_by_method_muB": {"r²SCAN+rVV10": 57.8, "rev-vdW-DF2": 52.6, "RPBE": 52.8}, "dipole_e_Å": 0.22, "positions_Å": "Ni63 7.34 4.24 9.96; Ni64 9.81 4.24 9.96; Ni68 8.58 6.38 9.96; Ni76 8.57 4.95 11.76"}, {"state": "the surface with 2 Cl on its Ni atom", "formula": "Ni₇₆Cl₂", "other_starts_relaxed_by_dft_lie_higher_by_eV": [0.0, 0.0, 0.0, 0.0], "bonded_neighbours_Å": {"Ni76": "Cl77 2.15, Cl78 2.15, Ni63 2.35, Ni68 2.36"}, "bonds_that_tie_it_to_the_surface_Å": {"Ni76": [2.35, 2.36]}, "ligands'_bonds_to_metal_atoms_Å": ["Cl: Cl77–Ni67 2.27, Cl77–Ni76 2.15", "Cl: Cl78–Ni64 2.28, Cl78–Ni76 2.15"], "rise_from_its_starting_place_Å": 0.17, "bader_charges_e": {"Ni76": 0.49, "Cl77": -0.54, "Cl78": -0.54, "sum over the ligands": -1.08}, "moments_muB": {"cell": 57.44, "Ni76": 0.7, "Cl77": 0.03, "Cl78": 0.03}, "work_function_eV": 5.01, "d_band_centres_from_the_fermi_level_eV": {"Ni76": -1.54}, "dipole_e_Å": -0.07}, {"state": "the surface with 2 Cl and 1 CO on its Ni atom", "formula": "Ni₇₆COCl₂", "other_starts_relaxed_by_dft_lie_higher_by_eV": [0.0, 0.01], "bonded_neighbours_Å": {"Ni76": "C79 1.85, Cl77 2.24, Cl78 2.36, Ni64 2.26, Ni65 2.46, Ni69 2.49"}, "bonds_that_tie_it_to_the_surface_Å": {"Ni76": [2.26, 2.46, 2.49]}, "ligands'_bonds_to_metal_atoms_Å": ["Cl: Cl77–Ni60 2.29, Cl77–Ni76 2.24", "Cl: Cl78–Ni63 2.46, Cl78–Ni68 2.32, Cl78–Ni76 2.36", "CO: C79–Ni65 2.01, C79–Ni69 1.94, C79–Ni70 2.11, C79–Ni76 1.85"], "rise_from_its_starting_place_Å": 0.07, "bader_charges_e": {"Ni76": 0.55, "Cl77": -0.54, "Cl78": -0.54, "C79": 0.49, "sum over the ligands": -1.72}, "moments_muB": {"cell": 57.05, "Ni76": 0.54, "Cl77": 0.06, "Cl78": 0.06, "C79": -0.06}, "work_function_eV": 5.08, "d_band_centres_from_the_fermi_level_eV": {"Ni76": -1.87}, "cell's_moment_by_method_muB": {"r²SCAN+rVV10": 57.0, "rev-vdW-DF2": 52.1, "RPBE": 52.3}, "dipole_e_Å": -0.12, "positions_Å": "Ni60 11.03 2.12 10.08; Ni63 7.34 4.24 10.03; Ni64 9.78 4.21 9.78; Ni65 12.27 4.25 10.02; Ni68 8.57 6.38 10.04; Ni69 11.03 6.37 10.04; Ni70 13.52 6.39 10.03; Ni76 10.64 4.67 11.82; Cl77 10.60 2.48 12.30; Cl78 8.36 5.22 12.04; C79 12.16 5.66 11.46; O80 13.04 6.14 12.14"}, {"state": "CO", "formula": "CO", "bader_charges_e": {"C1": 1.21}}, {"state": "the surface without its Ni atom", "formula": "Ni₇₅", "moments_muB": {"cell": 57.36}, "work_function_eV": 4.89, "dipole_e_Å": 0.0}, {"state": "NiCl₂(CO)", "formula": "NiCOCl₂", "other_starts_relaxed_by_dft_lie_higher_by_eV": [0.15], "bonded_neighbours_Å": {"Ni1": "C4 1.85, Cl3 2.09, Cl2 2.09"}, "bader_charges_e": {"Ni1": 1.02, "Cl2": -0.51, "Cl3": -0.51, "C4": 1.14}, "moments_muB": {"molecule": 2.0, "Ni1": 1.46, "Cl2": 0.25, "Cl3": 0.25}, "homo_lumo_gap_eV": {"r²SCAN+rVV10": 1.3}, "positions_Å": "Ni1 7.46 7.37 8.20; Cl2 7.67 7.17 6.12; Cl3 6.33 6.82 9.87; C4 8.82 8.48 8.78; O5 9.64 9.16 9.14"}, {"state": "HCl", "formula": "HCl", "bonded_neighbours_Å": {"H1": "Cl2 1.28"}, "bader_charges_e": {"H1": 0.29, "Cl2": -0.29}}, {"state": "H₂", "formula": "H₂", "bonded_neighbours_Å": {"H1": "H2 0.74"}, "bader_charges_e": {"H1": 0.0, "H2": 0.0}}]}, "run_times": ["r²SCAN+rVV10 relaxation in our DFT code, with the learned potential PET-MAD choosing the steps, 10 runs (75 to 80 atoms): 393 to 2,094 s each on 32 vCPUs (AMD EPYC, Intel Xeon).", "r²SCAN+rVV10 single point in our DFT code, with a search for lower electronic states, 10 runs (75 to 80 atoms): 410 to 1,148 s each on 32 vCPUs (AMD EPYC, Intel Xeon).", "rev-vdW-DF2 single point in our DFT code, with a search for lower electronic states, 4 runs (75 to 80 atoms): 137 to 264 s each on 32 vCPUs (AMD EPYC, Intel Xeon).", "RPBE single point in our DFT code, with a search for lower electronic states, 4 runs (75 to 80 atoms): 139 to 243 s each on 32 vCPUs (AMD EPYC, Intel Xeon).", "search for low forms with the learned potential PET-MAD and D3(BJ), 4 runs (75 to 80 atoms): 904 to 1,270 s each on 16 vCPUs (AMD EPYC, Intel Xeon).", "anneals by molecular dynamics, and relaxations with a learned potential, and not DFT, 3 runs (75 to 80 atoms): 42 to 129 s each on one shared H100.", "search for a molecule's low forms with the learned potential OrbMol-v2, 4 runs (2 to 5 atoms): 7 to 17 s each on 8 vCPUs (AMD EPYC, Intel Xeon).", "r²SCAN+rVV10 relaxation of a molecule in our DFT code, with the learned potential OrbMol-v2 choosing the steps, 5 runs (2 to 5 atoms): 10 to 93 s each on 16 vCPUs (AMD EPYC).", "r²SCAN+rVV10 single point of a molecule in our DFT code, with a search for lower electronic states, 4 runs (2 to 5 atoms): 36 to 168 s each on 8 vCPUs (AMD EPYC).", "rev-vdW-DF2 single point of a molecule in our DFT code, with a search for lower electronic states, 3 runs (2 atoms): 16 to 21 s each on 8 vCPUs (AMD EPYC).", "RPBE single point of a molecule in our DFT code, with a search for lower electronic states, 3 runs (2 atoms): 8 to 11 s each on 8 vCPUs (AMD EPYC).", "r²SCAN+rVV10 single point of a molecule in our DFT code, with a search for lower electronic states (5 atoms): 69 s on 16 vCPUs (AMD EPYC).", "rev-vdW-DF2 single point of a molecule in our DFT code, with a search for lower electronic states (5 atoms): 43 s on 16 vCPUs (AMD EPYC).", "RPBE single point of a molecule in our DFT code, with a search for lower electronic states (5 atoms): 26 s on 16 vCPUs (AMD EPYC).", "r²SCAN+rVV10 single point of the bulk crystal in our DFT code, with a search for lower electronic states (1 atoms): 4 s on 16 vCPUs (AMD EPYC).", "rev-vdW-DF2 single point of the bulk crystal in our DFT code, with a search for lower electronic states (1 atoms): 5 s on 16 vCPUs (AMD EPYC).", "RPBE single point of the bulk crystal in our DFT code, with a search for lower electronic states (1 atoms): 5 s on 16 vCPUs (AMD EPYC)."]}